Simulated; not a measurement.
{"formula": "La2Ag", "space_group": "I4/mmm", "property": "plasma frequency and Fermi velocity", "method": {"name": "r²SCAN", "program": "The DFT code and BoltzTraP2 26.3.1", "known_error": "In our tests on 28 metals, its plasma frequencies missed the measured ones by 13% in the median and were mostly too high, most of all in the magnets Fe and FeSn, at 1.7 and 2.6 times the measured."}, "notes": ["BoltzTraP2 interpolated the bands from 210 irreducible k-points. The sums over the Fermi surface are at 300 K, without spin–orbit coupling. The plasma frequency is Drude's, unscreened. All electrons are taken to have one mean free path λ, which isn't calculated. Correlations that make electrons heavier are left out.", "These are the figures of the magnetic order that is given, and can change much with that order.", "The remaining notes are on the crystal's structure and ground state.", "r²SCAN can give a metal moments that are too large, or that the real one lacks, and can choose the wrong order."], "values": {"plasma_frequency_eV": 3.9, "rms_fermi_velocity_1e5_m_per_s": 4.27, "resistivity_times_mean_free_path_1e-16_ohm_m2": 15.3, "lowest_plasma_frequency_eV": 3.26, "highest_plasma_frequency_eV": 4.18, "resistivity_times_mean_free_path_along_best_axis_1e-16_ohm_m2": 13.1, "resistivity_times_mean_free_path_along_worst_axis_1e-16_ohm_m2": 22.8, "spin_polarisation_of_current_percent": -18}, "structure": {"cell": {"a": 3.832, "c": 12.891}, "sites": [["La", "4e", 0, 0, 0.3548], ["Ag", "2a", 0, 0, 0]], "relaxed_in": "r²SCAN", "starting_structure": "a calculated one from the Alexandria database"}, "ground_state": {"method": "r²SCAN", "program": "dft", "energy_above_hull_meV_per_atom": 0, "magnetic_order": "ferromagnetic"}, "notes_on_the_results": {"notes": ["The plasma frequency is 4.18 eV in the ab plane and 3.26 along c, with a root mean square of 3.90.", "The resistivity times λ is 13.1 × 10⁻¹⁶ Ω m² in the ab plane and 22.8 along c, with a harmonic mean of 15.3.", "The mean plasma frequency is 2.50 eV for the majority spin and 2.99 eV for the minority spin, which add in squares. In these sums the two spins have 0.39 and 0.62 states per eV and atom, with root-mean-square velocities of 4.41 and 4.17 × 10⁵ m/s. With one relaxation time, the current's spin polarisation is 18%, in favour of the minority spin."]}, "run_times": {"this_property": ["r²SCAN single point with band energies (3 atoms, 2,304 k-points, bands at 87 k-points, spin-polarised): 25 s on 4 vCPUs (AMD EPYC).", "r²SCAN single point with band energies, 2 runs (3 atoms, 2,304 k-points, spin-polarised): 13 s (bands at 320 k-points) and 14 s (bands at 210 k-points) on 16 vCPUs.", "BoltzTraP2, band interpolation and Boltzmann transport, 2 runs (3 atoms, 6 bands): 7 s (87 irreducible k-points) and 8 s (210 irreducible k-points) on 4 vCPUs (Intel Xeon).", "Together these used 9.9 vCPU-minutes."]}}